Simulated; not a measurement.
{"formula": "BaZrSi3O9", "space_group": "P-6c2", "property": "spin–orbit splittings at the band edges", "method": {"name": "r²SCAN with spin–orbit coupling", "program": "dft", "known_error": "In our tests on 11 semiconductors with no atom heavier than tellurium, r²SCAN's split-off energies were typically 5% under the measured ones (in Carrier and Wei, arXiv:cond-mat/0403409), while its gaps are usually too narrow, and its spin splittings have had only one test against measurement (Sakano et al., arXiv:1205.3005)."}, "notes": ["The bands, and so the gap, were made self-consistent with spin–orbit coupling, with no atom moved.", "The remaining notes are on the crystal's structure and ground state.", "The gap in r²SCAN is typically 20 to 30% too narrow, by our tests."], "values": {"r²SCAN_gap_without_the_coupling_eV": 5.38, "r²SCAN_gap_with_the_coupling_eV": 5.38, "valence_top_at": "K", "conduction_bottom_at": "Γ", "valence_spin_splitting_meV": 4, "conduction_spin_splitting_meV": 0, "conduction_spin_splitting_coefficient_α_eV_Å": "under 0.05"}, "structure": {"cell": {"a": 6.785, "c": 10.059}, "sites": [["Ba", "2a", 0, 0, 0], ["Zr", "2c", "1/3", "2/3", 0], ["Si", "6k", 0.4436, 0.054, 0.25], ["O", "6k", 0.4213, 0.2842, 0.25], ["O", "12l", 0.0857, 0.4061, 0.117]], "relaxed_in": "r²SCAN", "starting_structure": "a calculated one from the Materials Project"}, "ground_state": {"method": "r²SCAN", "program": "dft", "energy_above_hull_meV_per_atom": 0, "magnetic_order": "none"}, "notes_on_the_results": {"notes": ["Without the coupling, neither edge is a threefold level that lies clear of the other bands, so no split-off energy is given.", "Spins at the valence edge: the band's two branches lie 4.4 meV apart. The edge is a valley away from the k-points at which time reversal makes them meet, so it has no linear coefficient.", "Spins at the conduction edge: the band's two branches lie within 1 meV of each other. Near Γ they have no splitting that is linear in k, or one with a coefficient under 0.05 eV Å."]}, "run_times": {"this_property": ["r²SCAN+SOC single point with band energies (28 atoms, 48 k-points, with a search for the band edges over many further k-points): 64 s on 16 vCPUs (AMD EPYC)."]}}